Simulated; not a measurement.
{"formula": "Fr2MgFe(CN)6", "space_group": "Fm-3m", "property": "band gap", "method": {"name": "HSE06, without phonons or spin–orbit coupling, but for the values that name the coupling", "program": "dft", "known_error": "In our tests on eight compounds of Cr, Fe, Co or Ni without moments, HSE06's gap was always wider than the measured one, by 0.5 to 2.3 eV, about as much as it lay above plain r²SCAN's."}, "notes": ["If this gap lies between the filled and the empty d levels of Fe, HSE06 may overstate it, since in pyrite it sets such levels over 1 eV farther apart than GW does (Zhang and Jiang, 2021, Front. Chem. 9, 747972).", "The change that spin–orbit coupling makes to the gap is from HSE06 made self-consistent with it.", "The remaining notes are on the crystal's structure and ground state.", "Nearly all the compounds of Fr from which the hull is built are copies of like elements' compounds, so a missing competing phase is likelier than usual."], "structure": {"cell": {"a": 10.409}, "sites": [["Fr", "8c", 0.25, 0.25, 0.25], ["Mg", "4a", 0, 0, 0], ["Fe", "4b", 0.5, 0.5, 0.5], ["C", "24e", 0.3193, 0, 0], ["N", "24e", 0.2071, 0, 0]], "relaxed_in": "r²SCAN", "starting_structure": "a guess, made by putting other elements into another crystal's structure, with its cell estimated from like compounds, by learned potentials and a fit to DFT's volumes"}, "values": {"band_gap_eV": 5.72, "gap_type": "indirect", "valence_top_at": "X", "conduction_bottom_at": "Γ", "least_direct_gap_eV": 6.0, "least_direct_gap_at": "X", "band_gap_with_spin_orbit_eV": 5.69, "least_direct_gap_with_spin_orbit_eV": 5.96}, "ground_state": {"method": "r²SCAN", "program": "dft", "energy_above_hull_meV_per_atom": 0, "band_gap_eV": 4.63, "band_gap_with_spin_orbit_eV": 4.59, "magnetic_order": "none"}, "run_times": {"this_property": ["HSE06 single point with band energies (16 atoms, 16 k-points, bands at 2 k-points): 7 s on 16 vCPUs (AMD EPYC).", "HSE06 single point (16 atoms, 16 k-points): 4 s on 16 vCPUs (AMD EPYC).", "HSE06+SOC single point (16 atoms, 16 k-points): 75 s on 32 vCPUs (Intel Xeon).", "Together these used 43 vCPU-minutes."]}}